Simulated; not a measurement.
{"formula": "Cs2MnP2Se6", "space_group": "P2_1/c", "property": "orbital make-up of the electronic states", "method": {"name": "r²SCAN+rVV10, with Löwdin's projections of the states", "program": "our DFT code", "known_error": "In our tests on 61 crystals, our DFT code and VASP agreed within 0.05 eV on a centre and 1 point on a share nine times in ten, but another choice of orbitals often changes a share by 10 to 60% of itself, and typically moves a centre by 0.1 eV, or by 0.3 for an early metal's d and 0.7 for a metal's p."}, "notes": ["Our DFT code projects the states on free atoms' orbitals, made orthogonal by Löwdin's method, and our own script averages over energy, so counts and shares are approximate.", "A shell's centre is the mean energy of the middle 80% of its filled states, over all its element's atoms, and its marks are the means around their 10% and 90% points. Its count includes its share of the bonds, so a formally empty shell has one too.", "Energies are from the valence-band top, and states are counted down to −12 eV, or −17 for Cs 5p, P 3p and Se 4p. A shell may have gaps between its marks, so its centre is a mean and needn't be a level. Weight in a distant band can pull a mark far out, and the centre too.", "The shares of the highest filled and the lowest empty state are means over any states that are degenerate with them. Those within 0.3 eV can differ, since a flatter band nearby can outweigh that state.", "The rest of the states lies in shells that aren't named, such as most elements' outer s, or in no orbital, as between the atoms. Most metals' empty p shells aren't projected on, so their neighbours' counts and shares take in part of that weight.", "The empty d shell of Cs isn't projected on, so the other atoms' shares take in part of that weight.", "These states are calculated without spin–orbit coupling, which would split Cs 5p and Se 4p.", "The remaining notes are on the crystal's structure and ground state.", "Without a U, the gap in r²SCAN+rVV10 of a compound with moments on an open d shell can be several times too narrow.", "r²SCAN+rVV10 can choose the wrong magnetic order, or give one to a crystal that really has none."], "values": {"filled_shells": {"Cs 5p": {"electrons_per_atom": 6.0, "centre_eV": -8.2, "lower_mark_eV": -8.4, "upper_mark_eV": -8.0}, "Mn 3d": {"electrons_per_atom": 5.3, "centre_eV": -2.8, "lower_mark_eV": -3.6, "upper_mark_eV": -0.9}, "P 3p": {"electrons_per_atom": 3.0, "centre_eV": null, "lower_mark_eV": null, "upper_mark_eV": -3.1}, "Se 4p": {"electrons_per_atom": 4.7, "centre_eV": -2.39, "lower_mark_eV": -5.9, "upper_mark_eV": -0.7}}, "shares_within_0.3_eV_of_the_valence_band_top_percent": {"Se 4p": 74, "Mn 3d": 22, "P 3p": 1, "the rest": 3}, "shares_within_0.3_eV_of_the_conduction_band_bottom_percent": {"Se 4p": 34, "Mn 3d": 29, "P 3p": 7, "the rest": 30}, "shares_of_the_highest_filled_state_percent": {"Se 4p": 76, "Mn 3d": 21, "P 3p": 1, "the rest": 3}, "shares_of_the_lowest_empty_state_percent": {"Se 4p": 34, "Mn 3d": 23, "P 3p": 9, "the rest": 34}}, "structure": {"cell": {"a": 6.405, "b": 12.955, "c": 9.927, "beta": 127.21}, "sites": [["Cs", "4e", 0.2776, 0.1707, 0.5237], ["Mn", "2a", 0, 0, 0], ["P", "4e", 0.3359, 0.5396, 0.3806], ["Se", "4e", 0.0197, 0.0742, 0.752], ["Se", "4e", 0.2259, 0.6692, 0.4668], ["Se", "4e", 0.4941, 0.08, 0.2465]], "relaxed_in": "r²SCAN+rVV10", "starting_structure": "a calculated one from the Materials Project"}, "ground_state": {"method": "r²SCAN+rVV10", "program": "our DFT code", "energy_above_hull_meV_per_atom": 0, "magnetic_order": "antiferromagnetic"}, "notes_on_the_results": {"notes": ["Part of P 3p lies far down, among the s bands, which pull its lower mark down to −13.2 eV, and can pull its centre too, which comes out at −6.84 eV, so neither is given as a value.", "The highest energy at which Cs 5p holds most of the states is −7.91 eV, and the next band begins 2.05 eV above that."]}, "run_times": {"this_property": ["Our DFT code, r²SCAN+rVV10 single point with density of states (44 atoms, 3×3×3 k-mesh, 180-point k-mesh for the density of states, spin-polarised): 13 min on 16 vCPUs (AMD EPYC)."]}}